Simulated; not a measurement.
{"material": "amorphous Sn₀.₈Hf₀.₂O₂ on 4H-SiC", "family": "amorphous insulators on GaN and silicon carbide", "design": {"channel": "4H-SiC", "host": "Sn", "guest": "Hf", "share": 0.2, "nitrogen": 0}, "what": "one cell of amorphous Sn₀.₈Hf₀.₂O₂", "formula": "Hf7Sn28O70", "method": "Quenched from the melt with the learned potential PET-MAD, which also gave the vibrations, and relaxed with its cell in r²SCAN (our DFT code). The gap with vibrations is from one snapshot, so its difference from the gap at rest is noisy. A gap is at Γ. It passes over one filled level for every 20 anions, and up to as many empty ones that are spread over fewer than ten atoms. The optical permittivity is from r²SCAN in VASP.", "check_against_measurements": {"summary": "Barriers for holes were compared with 18 photoemission values from three groups, mostly of simple oxides on GaN. A change of insulator within one group's values was 0.63 eV off, against 1.03 eV for predicting no change, but among the metal oxides alone it was hardly better than predicting no change. Barriers for electrons failed the same check (1.6 eV off, no better than no change), and oxynitrides, the interface's own dipole and the other properties are unchecked.", "properties": {"barrier for holes": {"bar": "missed, with an error in a change of 0.63 eV, where 0.5 was allowed and predicting no change gives 1.03", "least_change_taken_as_resolved": "0.65 eV"}}, "failed": {"barrier for electrons": "an error in a change of 1.63 eV, against a bar of 0.50 and 1.60 for predicting no change"}}, "known_limit": "Against 12 measured cases on GaN and SiC, ten of this method's conduction edges were within about 0.8 eV, as often high as low. MgO's was about 3 eV too low, and that of an oxide of Al and Ti 1.5 eV too high. So a change in the barrier for electrons between insulators was no better than predicting none.", "caveats": ["By our own rule, a cell is partly crystallised if its cations' strongest Bragg peak is over half a perfect crystal's. Glassy ones have 0.15 to 0.4 of it, and some lie between.", "The hybrid's gaps of these glasses can miss those of real films by about 2 eV either way. Silica's is 9.9 eV against a measured 8.9 (Afanas'ev and Stesmans, 2000), and MgO's barriers on GaN are 2.3 eV for holes and 0.1 for electrons, against a measured 1.2 and 2.8 (Supardan and colleagues, 2019)."], "quench_ps": 15.0, "partly_crystallised": false, "density_g_cm3": 6.382, "optical_permittivity_zz": 3.755, "gap_ev": {"r2scan": 2.174, "hse06": 3.212, "dielectric_dependent_pbe0": 4.107, "dielectric_dependent_pbe0_with_vibrations": 3.749}, "cations": {"Hf": {"anions_around": 6.429, "median_bond_angstrom": 2.126}, "Sn": {"anions_around": 5.607, "median_bond_angstrom": 2.054}}, "largest_force_left_ev_angstrom": 0.039, "structure_from_learned_potential": {"lattice_angstrom": [[11.457, 0.0, 0.0], [0.0, 11.457, 0.0], [0.0, 0.0, 11.457]], "sites_fractional": [["O", 0.7389, 0.6194, 0.5039], ["Hf", 0.5949, 0.6307, 0.6256], ["Sn", 0.3286, 0.0627, 0.7688], ["O", 0.6107, 0.0204, 0.871], ["Sn", 0.5141, 0.3695, 0.6888], ["Sn", 0.9545, 0.3703, 0.484], ["O", 0.2548, 0.8752, 0.14], ["O", 0.7809, 0.7662, 0.2126], ["O", 0.1421, 0.9112, 0.4112], ["O", 0.8344, 0.3791, 0.8708], ["O", 0.1424, 0.1298, 0.2366], ["O", 0.3617, 0.3649, 0.6004], ["O", 0.3208, 0.8326, 0.5733], ["Sn", 0.8355, 0.9163, 0.5704], ["O", 0.1335, 0.3852, 0.4764], ["Sn", 0.1394, 0.5405, 0.3771], ["Hf", 0.6749, 0.6958, 0.3528], ["Sn", 0.6495, 0.3943, 0.1674], ["Hf", 0.9006, 0.0323, 0.8883], ["Sn", 0.1588, 0.2617, 0.346], ["O", 0.9514, 0.7733, 0.5641], ["O", 0.0483, 0.0386, 0.0111], ["O", 0.0272, 0.1418, 0.8211], ["O", 0.5547, 0.7597, 0.2159], ["O", 0.2815, 0.0906, 0.9292], ["Sn", 0.7933, 0.9327, 0.2737], ["Sn", 0.1251, 0.627, 0.8416], ["O", 0.2257, 0.2102, 0.7069], ["O", 0.9375, 0.8635, 0.9514], ["Sn", 0.4568, 0.5316, 0.9251], ["O", 0.4196, 0.0549, 0.246], ["O", 0.405, 0.6165, 0.618], ["O", 0.9535, 0.2443, 0.6096], ["O", 0.335, 0.2623, 0.3635], ["O", 0.3409, 0.5017, 0.0522], ["Sn", 0.6605, 0.6799, 0.0884], ["O", 0.5611, 0.4489, 0.5313], ["Sn", 0.1437, 0.1813, 0.976], ["Sn", 0.1777, 0.7935, 0.2835], ["O", 0.9529, 0.6394, 0.7877], ["O", 0.7503, 0.6798, 0.7118], ["O", 0.9036, 0.0656, 0.2137], ["O", 0.5025, 0.3628, 0.2684], ["Sn", 0.0945, 0.8756, 0.0455], ["Sn", 0.0399, 0.0298, 0.3313], ["O", 0.5688, 0.5188, 0.767], ["O", 0.7214, 0.2479, 0.2277], ["O", 0.1561, 0.4113, 0.2507], ["O", 0.9972, 0.977, 0.6191], ["Sn", 0.8849, 0.2352, 0.1692], ["O", 0.8314, 0.4055, 0.1215], ["O", 0.6977, 0.8149, 0.9623], ["O", 0.5398, 0.2217, 0.0752], ["O", 0.327, 0.5377, 0.3893], ["O", 0.8483, 0.4352, 0.6132], ["Sn", 0.0827, 0.1263, 0.6459], ["O", 0.828, 0.9058, 0.7621], ["Sn", 0.63, 0.0738, 0.0508], ["Sn", 0.2488, 0.3759, 0.7497], ["O", 0.271, 0.2645, 0.1058], ["O", 0.5987, 0.493, 0.0303], ["O", 0.1335, 0.6361, 0.2322], ["Sn", 0.4238, 0.4007, 0.4306], ["O", 0.1296, 0.4934, 0.7242], ["O", 0.4073, 0.3755, 0.832], ["O", 0.6774, 0.5587, 0.2344], ["O", 0.5377, 0.7004, 0.4621], ["O", 0.3496, 0.795, 0.3233], ["O", 0.1588, 0.7469, 0.96], ["O", 0.6577, 0.2729, 0.6904], ["Hf", 0.1957, 0.4274, 0.077], ["Sn", 0.4109, 0.2184, 0.1985], ["Sn", 0.8315, 0.754, 0.8577], ["O", 0.8924, 0.989, 0.4144], ["O", 0.3179, 0.6124, 0.8395], ["O", 0.1062, 0.1413, 0.4677], ["O", 0.5348, 0.7647, 0.7345], ["O", 0.0333, 0.876, 0.2137], ["O", 0.4975, 0.9445, 0.0383], ["O", 0.3788, 0.897, 0.8215], ["O", 0.4686, 0.1412, 0.7017], ["O", 0.8086, 0.6266, 0.9876], ["O", 0.5096, 0.695, 0.9777], ["Sn", 0.8324, 0.299, 0.7261], ["Hf", 0.883, 0.618, 0.6062], ["Hf", 0.129, 0.8501, 0.58], ["Sn", 0.6381, 0.0936, 0.7157], ["O", 0.0663, 0.5284, 0.9883], ["O", 0.1755, 0.6954, 0.4605], ["O", 0.7387, 0.8433, 0.4238], ["O", 0.2023, 0.9933, 0.6714], ["O", 0.1688, 0.7446, 0.7162], ["O", 0.9626, 0.2841, 0.3326], ["Sn", 0.3628, 0.6983, 0.4661], ["Hf", 0.4312, 0.8943, 0.1927], ["O", 0.0216, 0.2819, 0.065], ["O", 0.7977, 0.1131, 0.0099], ["Sn", 0.5388, 0.8526, 0.8921], ["O", 0.1824, 0.3421, 0.9128], ["Sn", 0.3499, 0.7475, 0.7268], ["Sn", 0.9019, 0.4802, 0.9855], ["O", 0.972, 0.5434, 0.4524], ["O", 0.6876, 0.0081, 0.579], ["O", 0.8056, 0.1318, 0.7674], ["O", 0.6494, 0.9932, 0.2032]]}, "structure_after_r2scan": {"lattice_angstrom": [[11.543, -0.052, -0.098], [-0.052, 11.441, -0.34], [-0.098, -0.34, 11.228]], "sites_fractional": [["O", 0.7357, 0.616, 0.5008], ["Hf", 0.5926, 0.6242, 0.6261], ["Sn", 0.3328, 0.0636, 0.772], ["O", 0.6145, 0.0237, 0.8781], ["Sn", 0.5144, 0.364, 0.6922], ["Sn", 0.9579, 0.3668, 0.486], ["O", 0.2608, 0.8802, 0.1404], ["O", 0.7834, 0.7607, 0.2122], ["O", 0.1421, 0.9062, 0.4105], ["O", 0.8286, 0.3865, 0.8711], ["O", 0.1405, 0.1205, 0.2308], ["O", 0.3629, 0.3643, 0.6004], ["O", 0.3203, 0.8316, 0.5789], ["Sn", 0.8367, 0.9167, 0.5737], ["O", 0.1339, 0.3845, 0.4796], ["Sn", 0.1374, 0.5378, 0.3797], ["Hf", 0.6721, 0.6938, 0.3534], ["Sn", 0.6426, 0.3899, 0.1592], ["Hf", 0.9079, 0.0338, 0.881], ["Sn", 0.1569, 0.2588, 0.3413], ["O", 0.9501, 0.7712, 0.5617], ["O", 0.057, 0.0447, 0.0025], ["O", 0.0297, 0.1533, 0.8213], ["O", 0.5579, 0.7632, 0.2179], ["O", 0.2841, 0.1032, 0.9332], ["Sn", 0.793, 0.9284, 0.2767], ["Sn", 0.1192, 0.6262, 0.8375], ["O", 0.2302, 0.2134, 0.7106], ["O", 0.9441, 0.867, 0.9471], ["Sn", 0.4523, 0.5338, 0.9282], ["O", 0.4249, 0.0645, 0.2478], ["O", 0.4018, 0.6143, 0.6123], ["O", 0.9556, 0.2435, 0.6085], ["O", 0.3306, 0.2666, 0.3584], ["O", 0.344, 0.515, 0.0631], ["Sn", 0.6614, 0.678, 0.0861], ["O", 0.5632, 0.4429, 0.5345], ["Sn", 0.1449, 0.1959, 0.9731], ["Sn", 0.1832, 0.7878, 0.2738], ["O", 0.952, 0.6445, 0.7813], ["O", 0.7467, 0.6731, 0.7158], ["O", 0.9035, 0.0569, 0.2135], ["O", 0.5047, 0.361, 0.2696], ["Sn", 0.1025, 0.8854, 0.0396], ["Sn", 0.042, 0.0232, 0.3295], ["O", 0.5611, 0.5209, 0.7696], ["O", 0.7114, 0.2307, 0.1966], ["O", 0.1401, 0.407, 0.2519], ["O", 0.9973, 0.978, 0.6303], ["Sn", 0.8837, 0.2245, 0.16], ["O", 0.8255, 0.4004, 0.1309], ["O", 0.6993, 0.8143, 0.9665], ["O", 0.528, 0.2243, 0.064], ["O", 0.3242, 0.5343, 0.3853], ["O", 0.846, 0.4328, 0.6096], ["Sn", 0.0865, 0.1297, 0.646], ["O", 0.8243, 0.9024, 0.7629], ["Sn", 0.6371, 0.087, 0.0661], ["Sn", 0.2513, 0.3832, 0.7517], ["O", 0.2612, 0.2774, 0.1114], ["O", 0.5965, 0.4905, 0.0248], ["O", 0.1478, 0.6213, 0.2232], ["Sn", 0.4222, 0.4036, 0.4324], ["O", 0.1215, 0.4859, 0.7195], ["O", 0.4089, 0.3717, 0.837], ["O", 0.6744, 0.5549, 0.2327], ["O", 0.5364, 0.694, 0.462], ["O", 0.3522, 0.7938, 0.3207], ["O", 0.1656, 0.7475, 0.9601], ["O", 0.6578, 0.2708, 0.6929], ["Hf", 0.1944, 0.452, 0.0864], ["Sn", 0.4034, 0.2209, 0.1905], ["Sn", 0.8308, 0.7521, 0.8627], ["O", 0.8982, 0.9842, 0.4175], ["O", 0.3121, 0.6009, 0.8335], ["O", 0.109, 0.1409, 0.466], ["O", 0.5323, 0.7639, 0.7357], ["O", 0.0396, 0.8674, 0.2052], ["O", 0.5007, 0.9504, 0.044], ["O", 0.379, 0.8989, 0.8275], ["O", 0.4715, 0.138, 0.7057], ["O", 0.81, 0.6238, 0.9905], ["O", 0.5093, 0.6985, 0.9781], ["Sn", 0.8328, 0.2993, 0.7231], ["Hf", 0.8799, 0.6177, 0.6031], ["Hf", 0.1274, 0.8481, 0.5808], ["Sn", 0.6396, 0.0931, 0.7221], ["O", 0.0604, 0.5369, 0.9913], ["O", 0.1754, 0.6963, 0.4553], ["O", 0.739, 0.8431, 0.4276], ["O", 0.2024, 0.9953, 0.6724], ["O", 0.1677, 0.7417, 0.7145], ["O", 0.9562, 0.2751, 0.3306], ["Sn", 0.364, 0.7, 0.4627], ["Hf", 0.4366, 0.8993, 0.1961], ["O", 0.0123, 0.2873, 0.0591], ["O", 0.806, 0.1123, 0.0103], ["Sn", 0.5423, 0.8562, 0.8956], ["O", 0.1852, 0.3585, 0.9181], ["Sn", 0.3469, 0.7436, 0.7303], ["Sn", 0.9015, 0.4759, 0.0009], ["O", 0.9724, 0.539, 0.4512], ["O", 0.6912, 0.0107, 0.5792], ["O", 0.809, 0.1344, 0.768], ["O", 0.6523, 0.9934, 0.2098]]}, "run_times": ["r²SCAN and HSE06 on the channel's crystal in our DFT code (8 atoms): 8 s on 16 vCPUs (Intel Xeon).", "melt, quench and vibrations of the glass with PET-MAD, 6 runs (105 atoms): 2,421 to 2,535 s each on 4 vCPUs (AMD EPYC).", "r²SCAN relaxation of the glass in our DFT code, 6 runs (105 atoms): 154 to 639 s each on 16 vCPUs (AMD EPYC, Intel Xeon).", "levels of the glass in our DFT code, once with HSE06 and twice with dielectric-dependent PBE0, 6 runs (105 atoms): 308 to 719 s each on 16 vCPUs (AMD EPYC, Intel Xeon).", "melt and quench of the insulator on the channel with PET-MAD, 10 runs (285 atoms): 1,310 to 2,521 s each on 16 vCPUs (AMD EPYC).", "r²SCAN relaxation of the stack in our DFT code, 10 runs (381 atoms): 249 to 688 s each on 16 vCPUs (AMD EPYC, Intel Xeon)."]}